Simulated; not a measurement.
{"formula": "NaGaH3", "space_group": "P2_1/c", "property": "refractive index and optical absorption", "method": {"name": "r²SCAN by independent particles, moved to HSE06's gap, without excitons, local fields, phonons or spin–orbit coupling", "program": "dft", "known_error": "In our tests on 54 crystals with direct gaps over 1.2 eV, it missed the refractive index measured below the gap by 3% on average, while Abbe numbers were about a quarter too high, and absorption near the edge was often only half the measured."}, "notes": ["Coordinates of k are in the reciprocal axes of the conventional cell.", "The remaining notes are on the crystal's structure and ground state.", "The gap in r²SCAN is typically 20 to 30% too narrow, by our tests."], "values": {"refractive_index_at_long_wavelengths": 1.81, "electronic_permittivity": 3.28, "refractive_index_at_589_nm": 1.87, "refractive_index_at_589_nm_by_polarisation": {"at 23° from c": 1.84, "along b": 1.84, "at 39° from a": 1.93}, "birefringence_at_long_wavelengths": 0.078, "birefringence_at_589_nm": 0.097, "abbe_number": 18, "onset_of_direct_absorption_at_1_per_μm_eV": 4.63, "onset_above_band_gap_eV": 0.29, "onset_of_direct_absorption_at_10_per_μm_eV": 4.87, "direct_absorption_at_589_nm_per_μm": 0, "efficiency_of_an_ideal_solar_cell_0.5_μm_thick_by_direct_absorption_percent": 0.0}, "structure": {"cell": {"a": 5.919, "b": 4.987, "c": 10.027, "beta": 106.56}, "sites": [["Na", "4e", 0.2054, 0.1375, 0.1738], ["Ga", "4e", 0.3404, 0.636, 0.4264], ["H", "4e", 0.1559, 0.0268, 0.8033], ["H", "4e", 0.1647, 0.7374, 0.0051], ["H", "4e", 0.4322, 0.6295, 0.8462]], "relaxed_in": "r²SCAN", "starting_structure": "a calculated one from the Alexandria database"}, "ground_state": {"method": "r²SCAN", "program": "dft", "energy_above_hull_meV_per_atom": 8, "magnetic_order": "none"}, "notes_on_the_results": {"notes": ["Every transition is moved up by 0.47 eV, which makes the least direct gap 4.63 eV, as in HSE06. The band gap in HSE06 is 4.34 eV, and without phonons nothing is absorbed between the two.", "The transition across r²SCAN's least direct gap, at a point near k = (0.37, 0, 0.23), is allowed: its Kane energy 2|p|²/m is 2.23 eV, as a mean over polarisations.", "Some polarisation reaches 1 per μm at 4.63 eV, and at 4.84 eV all of them do, a spread of 0.21 eV. The first polarisation lies at 51° from c and the last at 36° from c, 88° apart.", "Up to 12 eV, the mean ε₂, smoothed by 0.1 eV, has peaks of 5.7 at 5.4 eV and 7.6 at 7.1 eV.", "The onsets share the error of HSE06's gap. In our tests on crystals other than halides to which it gave 4 to 6 eV, HSE06 missed 14 measured band gaps by 0.4 eV on average, nearly always too narrow, and 28 edges of absorption by as much, either way."]}, "run_times": {"this_property": ["HSE06 single point with band energies (20 atoms, 24 k-points, bands at 7 k-points): 12 s on 16 vCPUs (AMD EPYC).", "r²SCAN single point with independent-particle optics (20 atoms, 60 k-points, 30-point k-mesh for the optics, 111 bands, k·p interpolation between the k-points): 65 s on 4 vCPUs (Intel Xeon).", "r²SCAN single point with independent-particle optics (20 atoms, 60 k-points, 1 k-point for the optics, 35 empty bands): 25 s on 4 vCPUs (Intel Xeon).", "Together these used 9.2 vCPU-minutes."]}}